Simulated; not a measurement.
{"series": "Core levels after adsorption of Hhfac on metals with adsorbed O", "what_changes": "the metal, with its usual cover of O", "about": "These values are gathered from the members' own records, and the series may have further members that aren't given here. A pair of members is compared in the methods that have both. The methods disagree on it if two put it in opposite orders, each by more than any stated margin, and it's otherwise too close to tell if one is within that margin. Signs are counted likewise. A percentage is null where the mean size is within the margin. Agreement between methods doesn't show that they're right.", "quantities": [{"quantity": "O 1s binding energy from the Fermi level, in eV", "methods_and_checks": ["Plane-wave PAW DFT in VASP 6.6.1, as the difference of total energies with and without a core hole, corrected on a surface for the hole's periodic images. Each functional takes the same structure, which r²SCAN+rVV10 in our DFT code relaxed, mostly from a learned potential's proposal. Each element's binding energies are tied to one measured line, so the functionals' agreement on their size shows little, and it's their changes between members that test them. The runs have a frozen core, and on our test molecules r²SCAN's 2p shifts of Al, Si, P and S were on average 6 to 7% larger than all-electron PySCF's, by up to 0.6 eV, and some metals' were off by as large a share or more. A small shift whose initial- and final-state parts nearly cancel can be off by a larger one. A member with unlike atoms of an element gives the sort that its note names. Unless the quantity names an element, that atom can be of another element from one member to the next, as the one that binds comes first. Outside metals each face has its own zero, its vacuum level, so a change of binding energy between faces includes that of their potentials, and spectra wouldn't show it as it stands. Members can differ in their site and coverage, and their own records have the known errors."], "members": [{"member": "Mo(110), with half a layer of O in threefold hollows (2×1)", "note": "1s of O in Hhfac, bonded to C, and to 3 Mo of the surface; its sort is unchecked against measurements", "r²SCAN": 532.21, "RPBE": 532.18, "PBEsol": 532.39}, {"member": "Ru(0001), with a quarter layer of O in hcp hollows (2×2)", "note": "1s of O in Hhfac, bonded to C, and to 2 Ru of the surface; its sort is unchecked against measurements", "r²SCAN": 530.82, "RPBE": 530.87, "PBEsol": 531.09}, {"member": "Ir(111), with a quarter layer of O in fcc hollows (2×2)", "note": "1s of O in Hhfac, bonded to H and C, and to Ir of the surface; its sort is unchecked against measurements", "r²SCAN": 532.64, "RPBE": 532.63, "PBEsol": 532.7}]}, {"quantity": "shift from free Hhfac's O bonded to C, in eV", "methods_and_checks": ["Plane-wave PAW DFT in VASP 6.6.1, as the difference of total energies with and without a core hole, corrected on a surface for the hole's periodic images. Each functional takes the same structure, which r²SCAN+rVV10 in our DFT code relaxed, mostly from a learned potential's proposal. Each element's binding energies are tied to one measured line, so the functionals' agreement on their size shows little, and it's their changes between members that test them. The runs have a frozen core, and on our test molecules r²SCAN's 2p shifts of Al, Si, P and S were on average 6 to 7% larger than all-electron PySCF's, by up to 0.6 eV, and some metals' were off by as large a share or more. A small shift whose initial- and final-state parts nearly cancel can be off by a larger one. A member with unlike atoms of an element gives the sort that its note names. Unless the quantity names an element, that atom can be of another element from one member to the next, as the one that binds comes first. Outside metals each face has its own zero, its vacuum level, so a change of binding energy between faces includes that of their potentials, and spectra wouldn't show it as it stands. Members can differ in their site and coverage, and their own records have the known errors."], "members": [{"member": "Mo(110), with half a layer of O in threefold hollows (2×1)", "note": "1s of O in Hhfac, bonded to C, and to 3 Mo of the surface; counted from free Hhfac's O bonded to C; its sort is unchecked against measurements", "RPBE": -1.61, "PBEsol": -1.4}, {"member": "Ru(0001), with a quarter layer of O in hcp hollows (2×2)", "note": "1s of O in Hhfac, bonded to C, and to 2 Ru of the surface; counted from free Hhfac's O bonded to C; its sort is unchecked against measurements", "RPBE": -2.8, "PBEsol": -2.55}, {"member": "Ir(111), with a quarter layer of O in fcc hollows (2×2)", "note": "1s of O in Hhfac, bonded to C, and to Ir of the surface; counted from free Hhfac's O bonded to C; its sort is unchecked against measurements", "r²SCAN": -1.88, "RPBE": -1.96, "PBEsol": -1.8}]}, {"quantity": "C 1s binding energy from the Fermi level, in eV", "methods_and_checks": ["Plane-wave PAW DFT in VASP 6.6.1, as the difference of total energies with and without a core hole, corrected on a surface for the hole's periodic images. Each functional takes the same structure, which r²SCAN+rVV10 in our DFT code relaxed, mostly from a learned potential's proposal. Each element's binding energies are tied to one measured line, so the functionals' agreement on their size shows little, and it's their changes between members that test them. The runs have a frozen core, and on our test molecules r²SCAN's 2p shifts of Al, Si, P and S were on average 6 to 7% larger than all-electron PySCF's, by up to 0.6 eV, and some metals' were off by as large a share or more. A small shift whose initial- and final-state parts nearly cancel can be off by a larger one. A member with unlike atoms of an element gives the sort that its note names. Unless the quantity names an element, that atom can be of another element from one member to the next, as the one that binds comes first. Outside metals each face has its own zero, its vacuum level, so a change of binding energy between faces includes that of their potentials, and spectra wouldn't show it as it stands. Members can differ in their site and coverage, and their own records have the known errors."], "members": [{"member": "Mo(110), with half a layer of O in threefold hollows (2×1)", "note": "1s of C in Hhfac, bonded to O and 2 C, and to Mo of the surface; its sort is unchecked against measurements", "r²SCAN": 285.74, "RPBE": 285.73, "PBEsol": 285.9}, {"member": "Ru(0001), with a quarter layer of O in hcp hollows (2×2)", "note": "1s of C in Hhfac, bonded to O and 2 C, and to Ru of the surface; its sort is unchecked against measurements", "r²SCAN": 285.39, "RPBE": 285.43, "PBEsol": 285.58}, {"member": "Ir(111), with a quarter layer of O in fcc hollows (2×2)", "note": "1s of C in Hhfac, bonded to H and 2 C, and to Ir of the surface; its sort is unchecked against measurements", "r²SCAN": 283.99, "RPBE": 284.04, "PBEsol": 284.14}]}, {"quantity": "shift from free Hhfac's C bonded to O and 2 C, in eV", "methods_and_checks": ["Plane-wave PAW DFT in VASP 6.6.1, as the difference of total energies with and without a core hole, corrected on a surface for the hole's periodic images. Each functional takes the same structure, which r²SCAN+rVV10 in our DFT code relaxed, mostly from a learned potential's proposal. Each element's binding energies are tied to one measured line, so the functionals' agreement on their size shows little, and it's their changes between members that test them. The runs have a frozen core, and on our test molecules r²SCAN's 2p shifts of Al, Si, P and S were on average 6 to 7% larger than all-electron PySCF's, by up to 0.6 eV, and some metals' were off by as large a share or more. A small shift whose initial- and final-state parts nearly cancel can be off by a larger one. A member with unlike atoms of an element gives the sort that its note names. Unless the quantity names an element, that atom can be of another element from one member to the next, as the one that binds comes first. Outside metals each face has its own zero, its vacuum level, so a change of binding energy between faces includes that of their potentials, and spectra wouldn't show it as it stands. Members can differ in their site and coverage, and their own records have the known errors."], "members": [{"member": "Mo(110), with half a layer of O in threefold hollows (2×1)", "note": "1s of C in Hhfac, bonded to O and 2 C, and to Mo of the surface; counted from free Hhfac's C bonded to O and 2 C (the one at 294.33 eV in r²SCAN, 1.31, 1.36 and 1.52 Å from its heavy neighbours); its sort is unchecked against measurements", "r²SCAN": -3.49, "RPBE": -3.37, "PBEsol": -3.21}, {"member": "Ru(0001), with a quarter layer of O in hcp hollows (2×2)", "note": "1s of C in Hhfac, bonded to O and 2 C, and to Ru of the surface; counted from free Hhfac's C bonded to O and 2 C (the one at 294.47 eV in r²SCAN, 1.23, 1.43 and 1.54 Å from its heavy neighbours); its sort is unchecked against measurements", "r²SCAN": -3.87, "RPBE": -3.65, "PBEsol": -3.48}, {"member": "Ir(111), with a quarter layer of O in fcc hollows (2×2)", "note": "1s of C in Hhfac, bonded to O and 2 C, and to O of the surface; counted from free Hhfac's C bonded to O and 2 C (the one at 294.33 eV in r²SCAN, 1.31, 1.36 and 1.52 Å from its heavy neighbours); its sort is unchecked against measurements", "r²SCAN": -1.08, "RPBE": -1.09, "PBEsol": -1.0}], "agreement": {"margin": 0.1, "all methods": {"on_each_member's_sign": {"agree": 3, "disagree": 0}, "on_each_pair's_order": {"agree": 3, "disagree": 0}}, "RPBE against r²SCAN": {"on_each_member's_sign": {"agree": 3, "disagree": 0}, "on_each_pair's_order": {"agree": 3, "disagree": 0}, "mean_difference": 0.11, "mean_absolute_difference_as_percent_of_the_mean_size": 4.1, "mean_absolute_difference_in_changes_between_members_as_percent_of_their_mean_size": 8.2}, "PBEsol against r²SCAN": {"on_each_member's_sign": {"agree": 3, "disagree": 0}, "on_each_pair's_order": {"agree": 3, "disagree": 0}, "mean_difference": 0.25, "mean_absolute_difference_as_percent_of_the_mean_size": 8.9, "mean_absolute_difference_in_changes_between_members_as_percent_of_their_mean_size": 11.1}}}, {"quantity": "F 1s binding energy from the Fermi level, in eV", "methods_and_checks": ["Plane-wave PAW DFT in VASP 6.6.1, as the difference of total energies with and without a core hole, corrected on a surface for the hole's periodic images. Each functional takes the same structure, which r²SCAN+rVV10 in our DFT code relaxed, mostly from a learned potential's proposal. Each element's binding energies are tied to one measured line, so the functionals' agreement on their size shows little, and it's their changes between members that test them. The runs have a frozen core, and on our test molecules r²SCAN's 2p shifts of Al, Si, P and S were on average 6 to 7% larger than all-electron PySCF's, by up to 0.6 eV, and some metals' were off by as large a share or more. A small shift whose initial- and final-state parts nearly cancel can be off by a larger one. A member with unlike atoms of an element gives the sort that its note names. Unless the quantity names an element, that atom can be of another element from one member to the next, as the one that binds comes first. Outside metals each face has its own zero, its vacuum level, so a change of binding energy between faces includes that of their potentials, and spectra wouldn't show it as it stands. Members can differ in their site and coverage, and their own records have the known errors."], "members": [{"member": "Mo(110), with half a layer of O in threefold hollows (2×1)", "note": "1s of F in Hhfac, bonded to C; its sort is unchecked against measurements", "r²SCAN": 687.46, "RPBE": 687.39, "PBEsol": 687.4}, {"member": "Ru(0001), with a quarter layer of O in hcp hollows (2×2)", "note": "1s of F in Hhfac, bonded to C; its sort is unchecked against measurements", "r²SCAN": 687.23, "RPBE": 687.21, "PBEsol": 687.23}, {"member": "Ir(111), with a quarter layer of O in fcc hollows (2×2)", "note": "1s of F in Hhfac, bonded to C; its sort is unchecked against measurements", "r²SCAN": 686.83, "RPBE": 686.78, "PBEsol": 686.8}], "agreement": {"margin": 0.1, "all methods": {"on_each_member's_sign": {"agree": 3, "disagree": 0}, "on_each_pair's_order": {"agree": 3, "disagree": 0}}, "RPBE against r²SCAN": {"on_each_member's_sign": {"agree": 3, "disagree": 0}, "on_each_pair's_order": {"agree": 3, "disagree": 0}, "mean_difference": -0.0467, "mean_absolute_difference_as_percent_of_the_mean_size": 0.0, "mean_absolute_difference_in_changes_between_members_as_percent_of_their_mean_size": 7.9}, "PBEsol against r²SCAN": {"on_each_member's_sign": {"agree": 3, "disagree": 0}, "on_each_pair's_order": {"agree": 3, "disagree": 0}, "mean_difference": -0.03, "mean_absolute_difference_as_percent_of_the_mean_size": 0.0, "mean_absolute_difference_in_changes_between_members_as_percent_of_their_mean_size": 9.5}}}, {"quantity": "shift from free Hhfac's F bonded to C, in eV", "methods_and_checks": ["Plane-wave PAW DFT in VASP 6.6.1, as the difference of total energies with and without a core hole, corrected on a surface for the hole's periodic images. Each functional takes the same structure, which r²SCAN+rVV10 in our DFT code relaxed, mostly from a learned potential's proposal. Each element's binding energies are tied to one measured line, so the functionals' agreement on their size shows little, and it's their changes between members that test them. The runs have a frozen core, and on our test molecules r²SCAN's 2p shifts of Al, Si, P and S were on average 6 to 7% larger than all-electron PySCF's, by up to 0.6 eV, and some metals' were off by as large a share or more. A small shift whose initial- and final-state parts nearly cancel can be off by a larger one. A member with unlike atoms of an element gives the sort that its note names. Unless the quantity names an element, that atom can be of another element from one member to the next, as the one that binds comes first. Outside metals each face has its own zero, its vacuum level, so a change of binding energy between faces includes that of their potentials, and spectra wouldn't show it as it stands. Members can differ in their site and coverage, and their own records have the known errors."], "members": [{"member": "Mo(110), with half a layer of O in threefold hollows (2×1)", "note": "1s of F in Hhfac, bonded to C; counted from free Hhfac's F bonded to C (the mean of 6 such atoms, at 694.49 eV in r²SCAN, which lie from 694.41 to 694.63); its sort is unchecked against measurements", "r²SCAN": -1.93, "RPBE": -1.97, "PBEsol": -1.89}, {"member": "Ru(0001), with a quarter layer of O in hcp hollows (2×2)", "note": "1s of F in Hhfac, bonded to C; counted from free Hhfac's F bonded to C (the mean of 6 such atoms, at 694.49 eV in r²SCAN, which lie from 694.41 to 694.63); its sort is unchecked against measurements", "r²SCAN": -2.05, "RPBE": -2.03, "PBEsol": -1.92}, {"member": "Ir(111), with a quarter layer of O in fcc hollows (2×2)", "note": "1s of F in Hhfac, bonded to C; counted from free Hhfac's F bonded to C (the mean of 6 such atoms, at 694.49 eV in r²SCAN, which lie from 694.41 to 694.63); its sort is unchecked against measurements", "r²SCAN": -1.95, "RPBE": -2.01, "PBEsol": -1.91}], "agreement": {"margin": 0.1, "all methods": {"on_each_member's_sign": {"agree": 3, "disagree": 0}, "on_each_pair's_order": {"agree": 0, "disagree": 0, "too_close_to_tell": 3}}, "RPBE against r²SCAN": {"on_each_member's_sign": {"agree": 3, "disagree": 0}, "on_each_pair's_order": {"agree": 0, "disagree": 0, "too_close_to_tell": 3}, "mean_difference": -0.0267, "mean_absolute_difference_as_percent_of_the_mean_size": 2.0, "mean_absolute_difference_in_changes_between_members_as_percent_of_their_mean_size": null}, "PBEsol against r²SCAN": {"on_each_member's_sign": {"agree": 3, "disagree": 0}, "on_each_pair's_order": {"agree": 0, "disagree": 0, "too_close_to_tell": 3}, "mean_difference": 0.07, "mean_absolute_difference_as_percent_of_the_mean_size": 3.5, "mean_absolute_difference_in_changes_between_members_as_percent_of_their_mean_size": null}}}, {"quantity": "shift from free Hhfac's O bonded to H and C, in eV", "methods_and_checks": ["Plane-wave PAW DFT in VASP 6.6.1, as the difference of total energies with and without a core hole, corrected on a surface for the hole's periodic images. Each functional takes the same structure, which r²SCAN+rVV10 in our DFT code relaxed, mostly from a learned potential's proposal. Each element's binding energies are tied to one measured line, so the functionals' agreement on their size shows little, and it's their changes between members that test them. The runs have a frozen core, and on our test molecules r²SCAN's 2p shifts of Al, Si, P and S were on average 6 to 7% larger than all-electron PySCF's, by up to 0.6 eV, and some metals' were off by as large a share or more. A small shift whose initial- and final-state parts nearly cancel can be off by a larger one. A member with unlike atoms of an element gives the sort that its note names. Unless the quantity names an element, that atom can be of another element from one member to the next, as the one that binds comes first. Outside metals each face has its own zero, its vacuum level, so a change of binding energy between faces includes that of their potentials, and spectra wouldn't show it as it stands. Members can differ in their site and coverage, and their own records have the known errors."], "members": [{"member": "Mo(110), with half a layer of O in threefold hollows (2×1)", "note": "1s of O in Hhfac, bonded to H and C, and to 2 Mo of the surface; counted from free Hhfac's O bonded to H and C; its sort is unchecked against measurements", "RPBE": -1.62, "PBEsol": -1.41}, {"member": "Ru(0001), with a quarter layer of O in hcp hollows (2×2)", "note": "1s of O in Hhfac, bonded to H and C; counted from free Hhfac's O bonded to H and C; its sort is unchecked against measurements", "r²SCAN": -2.29, "RPBE": -2.26, "PBEsol": -2.15}, {"member": "Ir(111), with a quarter layer of O in fcc hollows (2×2)", "note": "1s of O in Hhfac, bonded to H and C, and to Ir of the surface; counted from free Hhfac's O bonded to H and C; its sort is unchecked against measurements", "r²SCAN": -2.08, "RPBE": -2.12, "PBEsol": -1.96}]}, {"quantity": "shift from free Hhfac's C bonded to 3 F and C, in eV", "methods_and_checks": ["Plane-wave PAW DFT in VASP 6.6.1, as the difference of total energies with and without a core hole, corrected on a surface for the hole's periodic images. Each functional takes the same structure, which r²SCAN+rVV10 in our DFT code relaxed, mostly from a learned potential's proposal. Each element's binding energies are tied to one measured line, so the functionals' agreement on their size shows little, and it's their changes between members that test them. The runs have a frozen core, and on our test molecules r²SCAN's 2p shifts of Al, Si, P and S were on average 6 to 7% larger than all-electron PySCF's, by up to 0.6 eV, and some metals' were off by as large a share or more. A small shift whose initial- and final-state parts nearly cancel can be off by a larger one. A member with unlike atoms of an element gives the sort that its note names. Unless the quantity names an element, that atom can be of another element from one member to the next, as the one that binds comes first. Outside metals each face has its own zero, its vacuum level, so a change of binding energy between faces includes that of their potentials, and spectra wouldn't show it as it stands. Members can differ in their site and coverage, and their own records have the known errors."], "members": [{"member": "Mo(110), with half a layer of O in threefold hollows (2×1)", "note": "1s of C in Hhfac, bonded to 3 F and C; counted from free Hhfac's C bonded to 3 F and C (the one at 299.11 eV in r²SCAN, 1.34, 1.34, 1.34 and 1.52 Å from its heavy neighbours); its sort is unchecked against measurements. Of its like atoms that share a line, only the one with the hole gives the shift. They differ in the gas, so a step to another member can include a change of atom.", "r²SCAN": -2.33, "RPBE": -2.35, "PBEsol": -2.25}, {"member": "Ru(0001), with a quarter layer of O in hcp hollows (2×2)", "note": "1s of C in Hhfac, bonded to 3 F and C; counted from free Hhfac's C bonded to 3 F and C (the one at 298.76 eV in r²SCAN, 1.32, 1.34, 1.35 and 1.54 Å from its heavy neighbours); its sort is unchecked against measurements. Of its like atoms that share a line, only the one with the hole gives the shift. They differ in the gas, so a step to another member can include a change of atom.", "r²SCAN": -2.31, "RPBE": -2.3, "PBEsol": -2.19}, {"member": "Ir(111), with a quarter layer of O in fcc hollows (2×2)", "note": "1s of C in Hhfac, bonded to 3 F and C; counted from free Hhfac's C bonded to 3 F and C (the one at 299.11 eV in r²SCAN, 1.34, 1.34, 1.34 and 1.52 Å from its heavy neighbours); its sort is unchecked against measurements. Of its like atoms that share a line, only the one with the hole gives the shift. They differ in the gas, so a step to another member can include a change of atom.", "r²SCAN": -1.94, "RPBE": -1.94, "PBEsol": -1.82}], "agreement": {"margin": 0.1, "all methods": {"on_each_member's_sign": {"agree": 3, "disagree": 0}, "on_each_pair's_order": {"agree": 2, "disagree": 0, "too_close_to_tell": 1}}, "RPBE against r²SCAN": {"on_each_member's_sign": {"agree": 3, "disagree": 0}, "on_each_pair's_order": {"agree": 2, "disagree": 0, "too_close_to_tell": 1}, "mean_difference": -0.00333, "mean_absolute_difference_as_percent_of_the_mean_size": 0.5, "mean_absolute_difference_in_changes_between_members_as_percent_of_their_mean_size": 7.7}, "PBEsol against r²SCAN": {"on_each_member's_sign": {"agree": 3, "disagree": 0}, "on_each_pair's_order": {"agree": 2, "disagree": 0, "too_close_to_tell": 1}, "mean_difference": 0.107, "mean_absolute_difference_as_percent_of_the_mean_size": 4.9, "mean_absolute_difference_in_changes_between_members_as_percent_of_their_mean_size": 10.3}}}, {"quantity": "shift from free Hhfac's C bonded to H and 2 C, in eV", "methods_and_checks": ["Plane-wave PAW DFT in VASP 6.6.1, as the difference of total energies with and without a core hole, corrected on a surface for the hole's periodic images. Each functional takes the same structure, which r²SCAN+rVV10 in our DFT code relaxed, mostly from a learned potential's proposal. Each element's binding energies are tied to one measured line, so the functionals' agreement on their size shows little, and it's their changes between members that test them. The runs have a frozen core, and on our test molecules r²SCAN's 2p shifts of Al, Si, P and S were on average 6 to 7% larger than all-electron PySCF's, by up to 0.6 eV, and some metals' were off by as large a share or more. A small shift whose initial- and final-state parts nearly cancel can be off by a larger one. A member with unlike atoms of an element gives the sort that its note names. Unless the quantity names an element, that atom can be of another element from one member to the next, as the one that binds comes first. Outside metals each face has its own zero, its vacuum level, so a change of binding energy between faces includes that of their potentials, and spectra wouldn't show it as it stands. Members can differ in their site and coverage, and their own records have the known errors."], "members": [{"member": "Mo(110), with half a layer of O in threefold hollows (2×1)", "note": "1s of C in Hhfac, bonded to H and 2 C; counted from free Hhfac's C bonded to H and 2 C; its sort is unchecked against measurements", "r²SCAN": -2.46, "RPBE": -2.49, "PBEsol": -2.36}, {"member": "Ru(0001), with a quarter layer of O in hcp hollows (2×2)", "note": "1s of C in Hhfac, bonded to H and 2 C; counted from free Hhfac's C bonded to H and 2 C; its sort is unchecked against measurements", "r²SCAN": -2.46, "RPBE": -2.44, "PBEsol": -2.3}, {"member": "Ir(111), with a quarter layer of O in fcc hollows (2×2)", "note": "1s of C in Hhfac, bonded to H and 2 C, and to Ir of the surface; counted from free Hhfac's C bonded to H and 2 C; its sort is unchecked against measurements", "r²SCAN": -2.09, "RPBE": -2.07, "PBEsol": -1.93}], "agreement": {"margin": 0.1, "all methods": {"on_each_member's_sign": {"agree": 3, "disagree": 0}, "on_each_pair's_order": {"agree": 2, "disagree": 0, "too_close_to_tell": 1}}, "RPBE against r²SCAN": {"on_each_member's_sign": {"agree": 3, "disagree": 0}, "on_each_pair's_order": {"agree": 2, "disagree": 0, "too_close_to_tell": 1}, "mean_difference": 0.00333, "mean_absolute_difference_as_percent_of_the_mean_size": 1.0, "mean_absolute_difference_in_changes_between_members_as_percent_of_their_mean_size": 13.5}, "PBEsol against r²SCAN": {"on_each_member's_sign": {"agree": 3, "disagree": 0}, "on_each_pair's_order": {"agree": 2, "disagree": 0, "too_close_to_tell": 1}, "mean_difference": 0.14, "mean_absolute_difference_as_percent_of_the_mean_size": 6.0, "mean_absolute_difference_in_changes_between_members_as_percent_of_their_mean_size": 16.2}}}, {"quantity": "shift from the substrate's own line, of a surface atom that the species has changed, in eV", "methods_and_checks": ["Plane-wave PAW DFT in VASP 6.6.1, as the difference of total energies with and without a core hole, corrected on a surface for the hole's periodic images. Each functional takes the same structure, which r²SCAN+rVV10 in our DFT code relaxed, mostly from a learned potential's proposal. Each element's binding energies are tied to one measured line, so the functionals' agreement on their size shows little, and it's their changes between members that test them. The runs have a frozen core, and on our test molecules r²SCAN's 2p shifts of Al, Si, P and S were on average 6 to 7% larger than all-electron PySCF's, by up to 0.6 eV, and some metals' were off by as large a share or more. A small shift whose initial- and final-state parts nearly cancel can be off by a larger one. A member with unlike atoms of an element gives the sort that its note names. Unless the quantity names an element, that atom can be of another element from one member to the next, as the one that binds comes first. Outside metals each face has its own zero, its vacuum level, so a change of binding energy between faces includes that of their potentials, and spectra wouldn't show it as it stands. Members can differ in their site and coverage, and their own records have the known errors."], "members": [{"member": "Mo(110), with half a layer of O in threefold hollows (2×1)", "note": "3d5/2 of surface Mo bonded to O and 10 Mo, and to 2 O of the species; its sort is unchecked against measurements", "r²SCAN": 0.53, "RPBE": 0.49, "PBEsol": 0.5}, {"member": "Ru(0001), with a quarter layer of O in hcp hollows (2×2)", "note": "3d5/2 of surface Ru bonded to O and 9 Ru, and to C of the species; its sort is unchecked against measurements", "r²SCAN": 0.05, "RPBE": 0.05, "PBEsol": 0.05}, {"member": "Ir(111), with a quarter layer of O in fcc hollows (2×2)", "note": "4f7/2 of surface Ir bonded to 9 Ir, and to O of the species; its sort is unchecked against measurements", "r²SCAN": -0.3, "RPBE": -0.3, "PBEsol": -0.28}], "agreement": {"margin": 0.1, "all methods": {"on_each_member's_sign": {"agree": 2, "disagree": 0, "too_close_to_tell": 1}, "on_each_pair's_order": {"agree": 3, "disagree": 0}}, "RPBE against r²SCAN": {"on_each_member's_sign": {"agree": 2, "disagree": 0, "too_close_to_tell": 1}, "on_each_pair's_order": {"agree": 3, "disagree": 0}, "mean_difference": -0.0133, "mean_absolute_difference_as_percent_of_the_mean_size": 4.5, "mean_absolute_difference_in_changes_between_members_as_percent_of_their_mean_size": 4.8}, "PBEsol against r²SCAN": {"on_each_member's_sign": {"agree": 2, "disagree": 0, "too_close_to_tell": 1}, "on_each_pair's_order": {"agree": 3, "disagree": 0}, "mean_difference": -0.00333, "mean_absolute_difference_as_percent_of_the_mean_size": 5.7, "mean_absolute_difference_in_changes_between_members_as_percent_of_their_mean_size": 6.0}}}]}